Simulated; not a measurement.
{"property": "core-level binding energies and their shifts (XPS)", "surface": "bare GaAs(110)", "species": "HNMe2 (dimethylamine), adsorbed whole. Its N is bonded to 1 Ga of the surface.", "structure_from": "r²SCAN+rVV10 in our DFT code relaxed it, after a search with a learned potential. It's the lowest structure found in which the adsorbate stays whole, and its reactions, which may lead lower, weren't searched for. In that functional it lies at -1.52 eV from the clean slab and the free adsorbate.", "series": ["Core levels after adsorption of HNMe2 on the bare (110) faces of zinc-blende semiconductors, changing the compound"], "slab": "The slab was cut from the bulk crystal, with 5 atomic layers and a bare, relaxed back. The lowest 2 are held. Here its cell has 30 Ga, 30 As, 2 C, N and 7 H in all, on 1.35 nm², which makes 0.74 of the added species per nm².", "definition": "A binding energy is the energy that takes one electron out of that atom's core shell, with the other electrons relaxed and the nuclei held, as in the main line of an X-ray photoelectron spectrum (XPS). It counts from the clean face's vacuum level, with the substrate's own lines held where they are on the clean face, as spectra are aligned in practice. A measured spectrum counts from the sample's Fermi level, and so lies several eV lower, so it's the distances between the lines here, the substrate's included, that compare with one. A shift is this line less the other, so that a positive one is a higher binding energy. Its initial-state part is the change in the depth of the shell's Kohn–Sham level without a hole, and its final-state part is the rest, which is negative where the hole is better screened. Satellites, multiplets and vibrations are left out.", "method": "Plane-wave PAW DFT in VASP 6.6.1, in r²SCAN, HSE06 and PBEsol, all on that one structure, with a cutoff of 450 eV, real-space projectors, Gaussian smearing of 0.05 eV, a shifted 2×2 mesh, and the Coulomb kernel cut off across the vacuum. The PAW files are Ga_d, As_GW, C, N_GW and H. Each energy is the difference of two self-consistent total energies, with and without the hole (ΔSCF). The hole is spherical and has no spin, and the rest of the core is frozen. The runs have no spin. The electron leaves the slab. Our own classical correction turns the thin slab, with a hole in every cell, into a thick solid with one hole. It treats the hole as a charge in a layered dielectric (after Komsa and Pasquarello, Phys. Rev. Lett. 110, 095505, 2013), whose permittivity is the slab's own answer to a field in r²SCAN. With a hole the bands' fillings are held, with few or no empty bands, so VASP's warnings of too few bands and of their order are expected. The energy is minimised until a step gains under 3 meV, or for at most 16 steps (twice, if those still gain over 30), in PBEsol from the ground state's orbitals, and then in each other functional from the last one's. That aims at the state which grows out of the ground state, though where the hole pulls an empty level down, electrons can drift into it. HSE06 took one point of that mesh, plus r²SCAN's change from there to the whole mesh. Charges are Bader's, from critic2, and count the hole's own. They're only a rough guide to a shift, since a hole makes its atom's basin swell, and the border between two atoms of one element moves easily. So a species' gain of Bader electrons overstates what the hole draws from the slab, most of all where its atom is bonded to the surface. A bond here is a distance within about 0.4 Å of the sum of two covalent radii.", "scale": "The calculation gives only differences, so each functional is made to match one measured line of each element, which no shift depends on: N 1s at 405.52 eV in NH3 gas (as given by Jana and Herbert, 2023); C 1s at 290.84 eV in CH4 gas (as given by Wang and Chong, 2025); Ga 2p3/2 at 1116.4 eV from the Fermi level in gallium (as given by the X-Ray Data Booklet), with HSE06 made to match r²SCAN on GaMe3 gas instead; As 3d5/2 at 41.7 eV from the Fermi level in arsenic (as given by the X-Ray Data Booklet), with HSE06 made to match r²SCAN on AsH3 gas instead. ", "known_errors": "Our lab check was on bare and ended faces of Si, Ge, diamond and SiC, small organic molecules on Si and Ge, and bare III–V faces. r²SCAN missed 31 measured shifts between two lines of one element in one sample by 0.12 eV on average, or 25% of their mean size (HSE06 by 0.12 eV and PBEsol by 0.14 eV), and by 0.6 at most, and had the right sign in 24 of the 25 of 0.2 eV or more. It missed 6 distances between lines of unlike elements by 0.17 eV on average, or 0.06% (HSE06 by 0.16 eV and PBEsol by 0.24 eV), and by 0.3 at most. In a change of those from one species or surface to another it missed by 0.23 eV, or 25% of the changes' mean size. That met our own marks. It had no case like this one, with such a species on this sort of substrate, so these values' errors may be larger. The scale of Ga and As is set in a metallic crystal, and carries over to other materials less well. On such scales r²SCAN's binding energies of gases were off from measurements by -0.1 to +0.1 eV for Sn, -1.2 to -0.3 eV for Ti, -1.1 to -0.3 eV for Cr, +0.3 to +0.4 eV for Fe and +0.2 to +0.9 eV for Co (at most 0.3%), and no other element was tested. A distance between such a line and another element's has that error too, and shifts between like compounds should be surer. On the molecules by which we chose the PAW files, r²SCAN's shifts differed on average from those of all-electron PySCF, whose whole core relaxes, by 0.04 eV for N (1%; 8 molecules; 0.02 eV in the final-state part alone), 0.05 eV for C (1%; 10 molecules; 0.03 eV in the final-state part alone), 0.04 eV for Ga (2%; 4 molecules; 0.29 eV in the final-state part alone) and 0.07 eV for As (3%; 3 molecules; 0.03 eV in the final-state part alone). In tests on a few insulators and semiconductors, a line moved by 0.03 eV on average and 0.16 at most with the holes twice as far apart, at the same coverage (21 holes, in PBEsol); by 0.03 eV on average and 0.10 at most with a thicker slab (9 holes, in PBEsol); by 0.01 eV on average and 0.08 at most with a finer k-mesh (15 holes, in PBEsol); by 0.03 eV on average and 0.13 at most with a cutoff of 600 eV and exact projectors (9 holes, in r²SCAN). Between our thin slabs of one compound, the distance of the substrate's own lines from each other varies by up to about 0.4 eV (0.7 in SrTiO₃). No shift of a surface species from a free molecule was checked against measurements, and such a one also has the error of the face's vacuum level. The lines are for this coverage, and include the field of the species in the other cells. In three PBEsol tests outside metals, a quarter of the coverage moved a line by 0.14 to 0.37 eV, or 14 to 27% of the species' change to the vacuum level. A line also depends on its structure: bonds 0.02 Å shorter moved one molecule's Hf 4f by 0.22 eV.", "substrate": {"about": "Its own lines are of a hole on one atom near the clean slab's middle, which is only 4 Å under its outermost atoms, moved by their initial-state shifts to the mean of that element's atoms there.", "binding_energy_eV": {"Ga 2p3/2": {"r²SCAN": 1121.82, "HSE06": 1121.84, "PBEsol": 1121.66}, "As 3d5/2": {"r²SCAN": 45.7, "HSE06": 45.74, "PBEsol": 45.76}}, "electronic_permittivity_in_the_slab's_middle_in_r²SCAN": 12.1, "change_of_the_vacuum_level_from_the_clean_face's_in_r²SCAN_eV": -0.7}, "lines": [{"line": "N 1s", "atom": "N1", "which_is": "N in HNMe2, bonded to H and 2 C, and to Ga of the surface", "atoms_like_it_with_itself": 1, "bond_lengths_ang": {"H": [1.02], "C": [1.48, 1.48], "surface Ga": [2.13]}, "height_over_the_clean_face's_outermost_heavy_atom_ang": 1.3, "binding_energy_eV": {"r²SCAN": 405.31, "HSE06": 405.33, "PBEsol": 405.32}, "shifts": [{"from": "free HNMe2's N bonded to H and 2 C", "eV": {"r²SCAN": 0.45, "HSE06": 0.45, "PBEsol": 0.36}, "initial-state_part_in_r²SCAN_eV": 2.94, "final-state_part_in_r²SCAN_eV": -2.49}], "in_r²SCAN": {"bader_charge_without_and_with_the_hole_e": [-1.22, -1.22], "species'_gain_of_bader_electrons_with_the_hole": 0.27, "correction_for_the_hole's_images_already_included_eV": 2.39}}, {"line": "C 1s", "atom": "C2", "which_is": "C in HNMe2, bonded to 3 H and N", "atoms_like_it_with_itself": 2, "bond_lengths_ang": {"H": [1.09, 1.09, 1.09], "N": [1.48]}, "height_over_the_clean_face's_outermost_heavy_atom_ang": 2.1, "binding_energy_eV": {"r²SCAN": 291.15, "HSE06": 291.15, "PBEsol": 291.05}, "shifts": [{"from": "free HNMe2's C bonded to 3 H and N", "eV": {"r²SCAN": -0.25, "HSE06": -0.27, "PBEsol": -0.35}, "initial-state_part_in_r²SCAN_eV": 1.57, "final-state_part_in_r²SCAN_eV": -1.82}], "in_r²SCAN": {"bader_charge_without_and_with_the_hole_e": [0.32, -0.78], "species'_gain_of_bader_electrons_with_the_hole": 0.18, "correction_for_the_hole's_images_already_included_eV": 2.53}}, {"line": "Ga 2p3/2", "atom": "Ga3", "which_is": "surface Ga bonded to 3 As, and to N of the species", "atoms_like_it_with_itself": 1, "bond_lengths_ang": {"As": [2.45, 2.46, 2.46], "species N": [2.13]}, "height_over_the_clean_face's_outermost_heavy_atom_ang": -0.4, "binding_energy_eV": {"r²SCAN": 1121.87, "HSE06": 1121.9, "PBEsol": 1121.71}, "shifts": [{"from": "the substrate's own line", "eV": {"r²SCAN": 0.06, "HSE06": 0.07, "PBEsol": 0.05}, "initial-state_part_in_r²SCAN_eV": -0.25, "final-state_part_in_r²SCAN_eV": 0.31}], "in_r²SCAN": {"bader_charge_without_and_with_the_hole_e": [0.83, 0.79], "correction_for_the_hole's_images_already_included_eV": 2.11}}], "agreement_of_the_functionals": {"shifts_whose_sign_they_agree_on": 2, "shifts_whose_sign_they_disagree_on": 0, "other_shifts_within_0.1_eV_of_zero_in_one_or_more": 1, "their_mean_span": "0.07 eV, or 28% of the shifts' mean size"}, "clean_face's_top_atoms'_binding_energies_in_r²SCAN_eV": ["Ga bonded to 3 As, 0.7 Å deep: 1122.11"], "structure": {"about": "In Å, with z along the outward normal. The atoms with lines are numbered, and the rest of the species and the slab's nearest atoms follow.", "cell_ang": [[11.98, 0.0, 0.0], [0.0, 11.295, 0.0], [0.0, 0.0, 22.0]], "atoms": ["N1 0.00 0.00 0.00", "C2 1.22 0.08 0.83", "Ga3 0.00 1.36 -1.64", "C -1.21 0.08 0.83", "H -2.09 -0.08 0.21", "H -1.19 -0.68 1.62", "H -1.27 1.07 1.28", "H 0.00 -0.92 -0.45", "H 2.09 -0.07 0.21", "H 1.19 -0.68 1.61", "H 1.27 1.07 1.29", "As 0.00 -0.25 -3.50", "As -1.99 2.75 -1.29", "As 1.99 2.75 -1.29", "As -1.99 -2.95 -1.31", "As 1.99 -2.95 -1.31", "Ga 3.99 1.58 -1.95", "Ga -3.99 1.58 -1.95", "Ga 0.00 -4.15 -1.99"]}, "run_times": ["the ground state of a slab in VASP, in PBEsol and then r²SCAN, with its answer to a field (70 atoms): 666 s on 16 vCPUs (Intel Xeon).", "the ground state of a slab in VASP, in PBEsol and then r²SCAN and then HSE06 (70 atoms): 1,249 s on 16 vCPUs (AMD EPYC).", "a core hole of a slab in VASP, in PBEsol and then r²SCAN, 3 runs (70 atoms): 377 to 475 s each on 16 vCPUs (AMD EPYC, Intel Xeon).", "a core hole of a slab in VASP, in PBEsol and then r²SCAN and then HSE06, 3 runs (70 atoms): 775 to 887 s each on 16 vCPUs (AMD EPYC, Intel Xeon)."]}